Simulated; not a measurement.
{"formula": "Cr4O7", "space_group": "P-1", "property": "band gap", "method": {"name": "HSE06, without phonons or spin–orbit coupling", "program": "dft", "known_error": "In our tests on 44 magnetic insulators of 3d metals, HSE06 missed the measured gap, mostly an edge of absorption, by 0.7 eV on average, and was usually too wide."}, "notes": ["HSE06 can hold up moments and open a false gap in a compound that is really a metal, as many with one d electron or a mixed valence are.", "Coordinates of k are in the reciprocal axes of the conventional cell.", "The remaining notes are on the crystal's structure and ground state.", "r²SCAN+U can choose the wrong magnetic order, or give one to a crystal that really has none."], "caution": "The crystal's structure or ground state is in some doubt; see the notes after the results.", "structure": {"cell": {"a": 5.395, "b": 6.699, "c": 6.977, "alpha": 63.97, "beta": 71.7, "gamma": 77.18}, "sites": [["Cr", "2i", 0.179, 0.096, 0.2671], ["Cr", "2i", 0.1853, 0.0907, 0.7677], ["Cr", "2i", 0.2809, 0.6278, 0.5934], ["Cr", "2i", 0.286, 0.635, 0.0844], ["O", "2i", 0.0267, 0.1743, 0.016], ["O", "2i", 0.0818, 0.389, 0.2625], ["O", "2i", 0.1658, 0.7764, 0.3045], ["O", "2i", 0.2085, 0.944, 0.5694], ["O", "2i", 0.3662, 0.3399, 0.5841], ["O", "2i", 0.3969, 0.5279, 0.8508], ["O", "2i", 0.464, 0.8955, 0.8768]], "relaxed_in": "r²SCAN+U (U = 1 eV on Cr)", "starting_structure": "a calculated one from the Open Quantum Materials Database"}, "values": {"band_gap_eV": 0.33, "gap_type": "direct", "valence_top_at": "zone-boundary point k = (0.5, 0.5, 0)", "conduction_bottom_at": "zone-boundary point k = (0.5, 0.5, 0)", "least_direct_gap_eV": 0.33, "sizes_of_the_largest_moments_within_atomic_spheres_μB": {"Cr": 2.29, "O": 0.26}}, "ground_state": {"method": "r²SCAN+U", "program": "dft", "energy_above_hull_meV_per_atom": 15, "band_gap_eV": 0.0, "magnetic_order": "ferromagnetic"}, "notes_on_the_results": {"notes": ["Both edges belong to the majority spin.", "The remaining notes are on the crystal's structure and ground state.", "The crystal comes out as a metal with its U, which suits insulators: a U favours moments, and an order of charges or orbitals that would open a gap can be missed."]}, "run_times": {"this_property": ["HSE06 single point with band energies, 3 runs (22 atoms, 80 k-points, spin-polarised): from 3.0 min to 3.8 min (both of those: bands at 14 k-points) on 16 vCPUs (AMD EPYC), summing to 10 min.", "PBEsol+U single point, 6 runs (22 atoms, 12 k-points, spin-polarised): 8 to 11 s each on 4 vCPUs (AMD EPYC), summing to 60 s.", "PBEsol+U search for the lowest filling of the orbitals (22 atoms, 12 k-points, spin-polarised, light settings): 20 s on 4 vCPUs (AMD EPYC).", "Together these used 2.8 vCPU-hours."]}}